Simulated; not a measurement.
{"formula": "Th2Au3Zn", "space_group": "Imm2", "property": "orbital make-up of the electronic states", "method": {"name": "r²SCAN, with Löwdin's projections of the states", "program": "our DFT code", "known_error": "In our tests on 61 crystals, our DFT code and VASP agreed within 0.05 eV on a centre and 1 point on a share nine times in ten, but another choice of orbitals often changes a share by 10 to 60% of itself, and typically moves a centre by 0.1 eV, or by 0.3 for an early metal's d and 0.7 for a metal's p."}, "notes": ["Our DFT code projects the states on free atoms' orbitals, made orthogonal by Löwdin's method, and our own script averages over energy, so counts and shares are approximate.", "A shell's centre is the mean energy of the middle 80% of its filled states, over all its element's atoms, and its marks are the means around their 10% and 90% points. Its count includes its share of the bonds, so a formally empty shell has one too.", "In our tests against measurement (in arXiv:1505.05245 and arXiv:2007.11150), r²SCAN put the d states of Zn and Cd 1.6 to 3.2 eV too high.", "Energies are from the Fermi level, and states are counted down to −12 eV, or −17 for Th 6d and Zn 3d. A shell may have gaps between its marks, so its centre is a mean and needn't be a level. Weight in a distant band can pull a mark far out, and the centre too.", "Densities of states are of both spins, and are converged to about 5%, except beside narrow peaks and in dips. Those at the Fermi level are averaged over about 0.1 eV, so beside a steep edge they take in its tail.", "The rest of the states lies in shells that aren't named, such as most elements' outer s, or in no orbital, as between the atoms. Most metals' empty p shells aren't projected on, so their neighbours' counts and shares take in part of that weight.", "The d shell of Th is wide enough to take in part of the neighbours' states, so its weight in the filled states and at the Fermi level can be too high.", "The f shell of Th is empty in the free atom, so its count is mixed in from other states, and its weight in the filled states and at the Fermi level depends much on the projection.", "These states are calculated without spin–orbit coupling, which would split Au 5d, Th 5f and Th 6d."], "structure": {"cell": {"a": 4.693, "b": 6.976, "c": 8.178}, "sites": [["Th", "4d", 0, 0.255, 0], ["Au", "2a", 0, 0, 0.317], ["Au", "2a", 0, 0, 0.6627], ["Au", "2b", 0, 0.5, 0.3514], ["Zn", "2b", 0, 0.5, 0.6699]], "relaxed_in": "r²SCAN", "starting_structure": "a guess, made by putting other elements into another crystal's structure, and relaxing or resizing it with learned potentials"}, "values": {"filled_shells": {"Th 6d": {"electrons_per_atom": 3.1, "centre_eV": -2.74, "lower_mark_eV": -6.4, "upper_mark_eV": -0.4}, "Th 5f": {"electrons_per_atom": 0.6, "centre_eV": -2.1, "lower_mark_eV": -5.7, "upper_mark_eV": -0.2}, "Au 5d": {"electrons_per_atom": 9.5, "centre_eV": -5.16, "lower_mark_eV": -6.4, "upper_mark_eV": -3.9}, "Zn 3d": {"electrons_per_atom": 9.9, "centre_eV": -7.64, "lower_mark_eV": -7.8, "upper_mark_eV": -6.9}}, "states_at_the_fermi_level_per_eV_per_atom": 0.57, "mean_states_per_eV_per_atom_in_ranges_from_the_fermi_level": {"−1.5 to 0 eV": 0.56, "−0.3 to 0 eV": 0.51, "0 to 0.3 eV": 0.73, "0 to 1.5 eV": 0.79}, "shares_at_the_fermi_level_percent": {"Th 6d": 53, "Th 5f": 18, "Au 5d": 6, "the rest": 23}, "states_at_the_fermi_level_per_eV_per_atom_of_its_element": {"Th 6d": 0.91, "Th 5f": 0.3, "Au 5d": 0.071, "Zn 3d": 0.009}}, "ground_state": {"method": "r²SCAN", "program": "our DFT code", "energy_above_hull_meV_per_atom": 0, "magnetic_order": "none"}, "notes_on_the_results": {"notes": ["Within 1.5 eV of the Fermi level the density of states, per eV and atom and averaged over about 0.1 eV, is highest (1.53) at the upper end of that range. Within 1.5 eV of the Fermi level it is lowest (0.30) at the lower end of that range.", "The remaining notes are on the crystal's structure and ground state.", "The crystal's relaxation began in space group Cm with 6 atoms in the primitive cell, and ended within 0.03 Å of the higher symmetry of space group Imm2."]}, "run_times": {"this_property": ["Our DFT code, r²SCAN single point with density of states (6 atoms, 9×9×9 k-mesh, 16×16×16 k-mesh for the density of states): 2.3 min on 16 vCPUs (Intel Xeon)."]}}